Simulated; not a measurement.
{"formula": "LiAlSi2O6", "space_group": "C2/c", "property": "the elastic constants, and the bulk, shear and Young's moduli", "method": {"name": "small strains, starting from the crystal as relaxed in PBE+D3", "program": "our DFT code", "run_in": "PBE+D3", "as_run": ["Our DFT code strained the relaxed crystal, in PBE+D3."], "in_general": "The cell is strained slightly along each independent direction, its atoms are relaxed, and the elastic constants are read from the stresses, in the ground state's own method and magnetic order. The moduli are Hill's means for a dense polycrystal at 0 K. They say how a perfect crystal gives at first, and nothing of when it yields or breaks. Our DFT code, VASP or ABINIT gives the forces and stresses, and our own scripts fit the constants to them. Outside our DFT code they also relax the atoms, and they correct VASP's stress for its cutoff."}, "notes": ["Our DFT code strained the relaxed crystal, in PBE+D3."], "values": {"bulk_modulus_in_GPa": 139, "shear_modulus_in_GPa": 79, "Young's_modulus_in_GPa": 199}, "structure": {"cell": {"a": 9.544, "b": 8.394, "c": 5.237, "beta": 110.49}, "sites": [["Li", "4e", 0, 0.2267, 0.25], ["Al", "4e", 0, 0.593, 0.25], ["Si", "8f", 0.2067, 0.094, 0.7412], ["O", "8f", 0.1086, 0.4158, 0.1426], ["O", "8f", 0.1355, 0.2684, 0.7006], ["O", "8f", 0.1433, 0.0182, 0.4328]], "relaxed_in": "PBE+D3", "starting_structure": "a measured one from the Crystallography Open Database"}, "notes_on_the_results": {"notes": ["Elastic constants in GPa (atoms relaxed under strains of about 1%, x along a and y in the plane of a and b): C₁₁ = 216, C₁₂ = 90.8, C₁₃ = 104, C₂₂ = 215, C₂₃ = 87.4, C₃₃ = 264, C₄₄ = 96.2, C₅₅ = 98.0, C₆₆ = 77.8, C₁₅ = 33.3, C₂₅ = 1.5, C₃₅ = −13.8, C₄₆ = 1.1.", "A polycrystal, by Hill's mean: bulk modulus 139 GPa, shear modulus 78.9 GPa, Young's modulus 199 GPa, Poisson's ratio 0.26."]}, "run_times": {"this_calculation": ["Our DFT code, PBE+D3 relaxation in a fixed cell for the elastic constants, 9 runs (20 atoms, 96 k-points): from 10 s (4 steps) to 30 s (7 steps) on 16 vCPUs, summing to 3.0 min."]}}